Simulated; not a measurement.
{"formula": "Na2PbV2O7", "space_group": "R32", "property": "refractive index and optical absorption", "method": {"name": "r²SCAN by independent particles, moved to HSE06's gap, without excitons, local fields, phonons or spin–orbit coupling", "program": "dft", "known_error": "In our tests on 54 crystals with direct gaps over 1.2 eV, it missed the refractive index measured below the gap by 3% on average, while Abbe numbers were about a quarter too high, and absorption near the edge was often only half the measured."}, "notes": ["If p, d or f levels of Pb form a band edge, spin–orbit coupling mixes them, which can brighten a weak or forbidden transition, though not one that parity forbids, and can shrink the spread between polarisations.", "The onsets share the error of HSE06's gap. In our tests on 35 oxides of early transition metals to which it gave over 4 eV, HSE06's gap was always wider than the measured one, mostly an edge of absorption, by 1.0 eV on average.", "Coordinates of k are in the reciprocal axes of the conventional cell.", "The remaining notes are on the crystal's structure and ground state.", "In a chromate or an alkali metal's vanadate, the gap in r²SCAN can be too wide, as four were by 15 to 23% in our tests.", "With spin–orbit coupling a gap in r²SCAN is usually too narrow, so it needn't be nearer the real one than the gap without."], "caution": "Some of these results are doubtful; see the notes after them.", "values": {"refractive_index_at_long_wavelengths": 1.84, "electronic_permittivity": 3.39, "refractive_index_at_589_nm": 1.9, "refractive_index_at_589_nm_by_polarisation": {"across c": 1.92, "along c": 1.87}, "birefringence_at_long_wavelengths": 0.052, "birefringence_at_589_nm": 0.054, "abbe_number": 20, "onset_of_direct_absorption_at_1_per_μm_eV": 4.36, "onset_above_band_gap_eV": 0.16, "onset_of_direct_absorption_at_10_per_μm_eV": 4.45, "direct_absorption_at_589_nm_per_μm": 0, "efficiency_of_an_ideal_solar_cell_0.5_μm_thick_by_direct_absorption_percent": 0.0}, "structure": {"cell": {"a": 5.83, "c": 22.976}, "sites": [["Na", "6c", 0, 0, 0.2656], ["Pb", "3a", 0, 0, 0], ["V", "6c", 0, 0, 0.4225], ["O", "3b", 0, 0, 0.5], ["O", "18f", 0.0255, 0.2846, 0.6023]], "relaxed_in": "r²SCAN", "starting_structure": "a calculated one from the Alexandria database"}, "ground_state": {"method": "r²SCAN", "program": "dft", "energy_above_hull_meV_per_atom": 76, "magnetic_order": "none"}, "notes_on_the_results": {"notes": ["Every transition is moved up by 0.99 eV, which makes the least direct gap 4.36 eV, as in HSE06. The band gap in HSE06 is 4.21 eV, and without phonons nothing is absorbed between the two.", "The transition across r²SCAN's least direct gap, at a point near k = (0.11, 0, 0.78), is weak: its Kane energy 2|p|²/m is 0.15 eV, as a mean over polarisations (0.23 across c and 0.00 along c). The first transition at that point whose mean Kane energy is 1 eV or more lies 2.05 eV higher. But absorption is strong just above that gap, so the transition across the least direct gap doesn't describe the edge.", "Some polarisation reaches 1 per μm at 4.36 eV, and at 4.48 eV all of them do, a spread of 0.12 eV. By axis, it is first reached at 4.36 eV across c and 4.48 eV along c.", "Up to 11 eV, the mean ε₂, smoothed by 0.1 eV, has 5 peaks, of which the lowest in energy and the most prominent are 1.4 at 4.6 eV, 5.6 at 5.2 eV, 4.5 at 5.9 eV and 4.6 at 7.9 eV.", "Spin–orbit coupling, which is left out, narrows the least direct gap by 0.09 eV, and may move the onsets by as much."]}, "run_times": {"this_property": ["HSE06 single point with band energies (12 atoms, 25 k-points, bands at 4 k-points): 24 s on 16 vCPUs (Intel Xeon).", "r²SCAN single point with independent-particle optics (12 atoms, 108 k-points, 105 bands, k·p interpolation between the k-points): 63 s on 4 vCPUs (Intel Xeon).", "r²SCAN single point with independent-particle optics (12 atoms, 108 k-points, 1 k-point for the optics, 32 empty bands): 30 s on 4 vCPUs (Intel Xeon).", "Together these used 13 vCPU-minutes."]}}